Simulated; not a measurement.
{"formula": "LaCl2F", "space_group": "C2/c", "property": "band gap", "method": {"name": "HSE06, without phonons or spin–orbit coupling, but for the values that name the coupling", "program": "dft"}, "notes": ["HSE06's band edges were sought on its k-mesh, at points where the ground state's bands lie at or near their edges, and where its own levels pointed to a narrower gap. So a place that symmetry doesn't fix is usually taken from those bands, and is only rough.", "Coordinates of k are in the reciprocal axes of the conventional cell."], "values": {"band_gap_eV": 6.5, "gap_type": "indirect, but nearly direct", "valence_top_at": "near k = (0.4, 0, −0.07)", "conduction_bottom_at": "near k = (0.33, 0, 0.17)", "least_direct_gap_eV": 6.52, "least_direct_gap_at": "near k = (0.4, 0, −0.07)", "band_gap_with_spin_orbit_eV": 6.45}, "structure": {"cell": {"a": 9.294, "b": 6.12, "c": 7.2, "beta": 109.76}, "sites": [["La", "4e", 0, 0.2336, 0.25], ["Cl", "8f", 0.1903, 0.4713, 0.6072], ["F", "4a", 0, 0, 0]], "relaxed_in": "r²SCAN", "starting_structure": "a calculated one, made by putting other elements into a structure from the Materials Project or the Crystallography Open Database and relaxing it with the learned potential PET-OMat"}, "ground_state": {"method": "r²SCAN", "program": "dft", "energy_above_hull_meV_per_atom": 20, "band_gap_eV": 4.86, "magnetic_order": "none"}, "notes_on_the_results": {"notes": ["At their nearest, the two edges' k-points lie 0.21 Å⁻¹ apart.", "The gap with spin–orbit coupling is HSE06's, less the 0.05 eV that the coupling takes from the gap in r²SCAN on this structure."], "on_the_method": {"known_error": "In our tests on 19 halides to which it gave over 6 eV, HSE06 was 2 eV narrower than the measured gap on average."}}, "run_times": {"this_property": ["HSE06 single point with band energies (8 atoms, 30 k-points, bands at 6 k-points): 9 s on 16 vCPUs (AMD EPYC).", "r²SCAN+SOC single point with band energies (8 atoms, 48 k-points, with a search for the band edges over many further k-points): 8 s on 16 vCPUs (AMD EPYC).", "Together these used 4.5 vCPU-minutes.", "Of these, the runs added for a study of the band edges with spin–orbit coupling (methods run: r²SCAN+SOC) used 2.1 vCPU-minutes.", "A calculation may also rest on runs that weren't added for it."]}}